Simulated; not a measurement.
{"formula": "VFe3Ni4", "space_group": "I4/mmm", "property": "magnetocrystalline anisotropy and orbital moments", "method": {"name": "r²SCAN with spin–orbit coupling, in the projected form, by second variation, summed by tetrahedra", "program": "dft", "known_error": "On 20 ferromagnetic metals in our tests, given their measured structures and orders, it had the measured easy direction for 16 and the anisotropy constant within a factor of two for 10, but another order can reverse its sign. r²SCAN has no unique form for spins that can tilt. On 60 random magnets with small cells, in the DFT code but with smearing, older PAW data and coarser k-meshes, the spin–orbit part in its multicollinear form, which we trust less, differed from the projected form's by a median of 21%, and had the other sign for 6. In the projected form, second variation came within 10% of self-consistent runs for 56 of the 58 of those that had both."}, "notes": ["The anisotropy is for 0 K, and includes the dipolar energy. We haven't tested the orbital moments against measurements.", "The remaining notes are on the crystal's structure and ground state.", "r²SCAN puts the magnetic metals Cr, Fe and Co too low in energy beside many of their compounds, so one that has been made can seem unstable, most of all where that element is among its competing phases.", "r²SCAN can give a metal moments that are too large, or that the real one lacks, and can choose the wrong order."], "caution": "Some of these results are doubtful; see the notes after them.", "structure": {"cell": {"a": 3.533, "c": 14.459}, "sites": [["V", "2a", 0, 0, 0], ["Fe", "2b", 0, 0, 0.5], ["Fe", "4e", 0, 0, 0.2518], ["Ni", "8g", 0, 0.5, 0.1248]], "relaxed_in": "r²SCAN", "starting_structure": "a calculated one from the Alexandria database"}, "values": {"anisotropy_constant_MJ_per_m3": -0.38, "anisotropy_energy_meV_per_magnetic_atom": -0.027, "easy_plane_at_right_angles_to": "c", "direction_is_clear_of_the_k_point_error": true, "field_that_turns_it_out_of_the_plane_T": 0.82, "spin_magnetisation_T": 1.16, "orbital_moments_μB": {"spins along c": {"V": -0.018, "Fe1": 0.045, "Fe2": 0.053, "Ni": 0.033}, "spins along a": {"V": -0.012, "Fe1": 0.046, "Fe2": 0.048, "Ni": 0.033}}}, "ground_state": {"method": "r²SCAN", "program": "dft", "energy_above_hull_meV_per_atom": 22, "magnetic_order": "ferrimagnetic"}, "notes_on_the_results": {"notes": ["In the calculated order, spins are opposed in all of the Fe1–V pairs at 2.50 Å and in none of the Fe2–Fe2 pairs at 2.50 Å. An element's sites are numbered as they come in the structure. The real crystal's pattern can be another.", "Spin–orbit coupling is added to the collinear state by second variation. In r²SCAN the spin moments within atomic spheres are V −1.27, Fe1 2.65, Fe2 3.01, Ni 0.58 μB. The magnetic atoms are taken to be those of V, Fe1, Fe2 and Ni.", "The spins lie in the plane at right angles to c. Along c they cost 0.0267 meV per magnetic atom more, so K = −0.379 MJ/m³, to within about 0.014 from the k-points and how they are summed.", "In meV per magnetic atom, the energy along a less that along c is made of −0.0116 from spin–orbit coupling in second variation with smearing, −0.0003 from removing the smearing and −0.0148 from the dipolar fields between the atoms (without a sample's shape). Half the change in each element's spin–orbit energy is V −0.0048, Fe +0.0431, Ni −0.0499. That splits what two elements cause together equally between them, and would add up to the first part if second order were exact.", "Orbital moments are means over a site's atoms, projected on orthogonalised (Löwdin) atomic orbitals, in second variation, and positive where parallel to the atom's spin.", "As a magnet it has no easy axis, and so no magnetic hardness.", "The elements' parts nearly cancel, so second variation may be far off a self-consistent result.", "The dipolar part is summed over the spin density of the run without spin–orbit coupling. It leaves out each atom's field on itself, taking an atom to be all the points that lie nearest to it. With touching spheres as the atoms, it would be −0.0144 meV per magnetic atom, in place of −0.0148.", "In its projected form, r²SCAN sees the spin density only along the direction that is being tested, so a tilt of the spins away from that direction has no exchange field.", "The finest k-mesh has 4,096 points. The directions' energies are summed on it by tetrahedra, which have no smearing but converge more slowly with the k-mesh. The density, the spin and orbital moments and the elements' shares have a Gaussian smearing of 0.1 eV. The PAW data and the cutoff, of 561 eV, are the defaults of the DFT code."]}, "run_times": {"this_property": ["r²SCAN single point (8 atoms, 512 k-points, spin-polarised): 15 s on 4 vCPUs (Intel Xeon).", "NumPy and SciPy, dipolar sum over the spin density: 3 s on 4 vCPUs (Intel Xeon).", "r²SCAN single point with force-theorem magnetic anisotropy, continued from the converged state, 2 runs (8 atoms, 512 k-points, spin-polarised): 65 s and 2.8 min (4,096-point k-mesh for the non-self-consistent bands) on 4 vCPUs (Intel Xeon).", "Together these used 17 vCPU-minutes."]}}